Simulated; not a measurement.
{"material": "Pm-3m RuAl(110) on P6₃/mmc Mg(10-11)", "family": "joints between two conductors", "design": {"substrate": "Mg", "film": "RuAl", "fit": 1}, "method": "One abrupt interface between two stoichiometric slabs in vacuum, at 0 K, with the film strained to the substrate. Indices are on the axes of each space group's standard setting. Each crystal was relaxed beforehand in r²SCAN+rVV10 in VASP. The learned potential PET-MAD ranked its faces and endings, and with D3 chose the arrangement, and but for magnetic metals and some other magnets set the film's thinning and inner displacements and each slab's far face, which DFT holds as they are. r²SCAN+rVV10 in our DFT code (PAW, 480 eV, dipole correction) relaxed up to 6 Å on each side of the interface, and the same atoms of each slab alone, for up to three pairs of endings. The values are those of the pair with the highest work of separation less the cost of its two cuts, which is the potential's less what the bare slabs gain in DFT.", "check_against_measurements": {"summary": "The works were compared with published values for 30 pairs. The 6 pairs of solid elements, whose values rest on estimated surface energies, were 0.27 J/m² off (root mean square), but the 24 of a metal on a carbide, nitride or boride, mostly measured as liquid drops and then raised by 28% (the median by which the solid metals' calculated surface energies exceed their liquids' measured surface tensions), were 1.3 J/m² too high on average, and their differences hardly beat predicting none (1.15 against 1.26 J/m²). The work functions of 41 faces, nearly all of elements, were 0.31 eV off, and 0.11 eV too low on average. Works between other compounds, and the distance, are unchecked. About a fifth of the library was added after this comparison: most of its magnets, ordered alloys and semimetals, every crystal of over 24 atoms, and those with Pr, Nd or a noble gas.", "properties": {"work of separation": {"bar": "missed, with an error in a change of 1.18 J/m², against a bar of 0.45 and 1.44 for predicting no change", "least_change_taken_as_resolved": "1.45 J/m²"}, "contact potential": {"bar": "missed, with an error in a change of 0.41 eV, against a bar of 0.30 and 0.82 for predicting no change", "least_change_taken_as_resolved": "0.45 eV"}}}, "warnings": ["Nothing tests how far the two crystals would react in time, or whether this interface could be grown. Other faces, endings or oxygen contents can give very different values."], "substrate": {"formula": "Mg", "space_group": "P6_3/mmc", "lattice_lengths_A": [3.142, 3.142, 5.236], "face": "(10-11)", "cells_in_the_ending": 1, "outer_planes_before_relaxing": "Mg, Mg at 0.4 Å, Mg at 2.4 Å, Mg at 2.8 Å", "bare_work_function_eV": 3.87}, "film": {"formula": "RuAl", "space_group": "Pm-3m", "lattice_lengths_A": [2.979, 2.979, 2.979], "face": "(110)", "cells_in_the_ending": 1, "outer_planes_before_relaxing": "RuAl, RuAl at 2.1 Å", "on_the_relaxed_bare_face": "each element's outermost atom lies at a depth of 0.0 Å for Ru and 0.0 Å for Al", "note": "The lattice lengths are the unstrained crystal's, and the bare levels the strained film's.", "bare_work_function_eV": 4.86}, "fit": "9 cells of RuAl(110) on 6 of Mg(10-11), with [1-1-3] along [1-543], in 111.2 Å² and 168 atoms; the film is strained by −0.2% and −1.3% in the plane and +0.7% along its normal", "values": {"work_of_separation_J_per_m2": 2.76, "shortest_distance_across_A": 2.58, "contact_potential_eV": 0.99}, "standard_errors": {}, "definitions": {"work_of_separation_J_per_m2": "The energy to part the interface into two relaxed slabs, with the film still strained.", "shortest_distance_across_A": "The shortest distance between an atom of the substrate and one of the film.", "contact_potential_eV": "The film's work function less the substrate's, on the bare faces that join."}, "search": ["the learned potential PET-MAD, with D3's dispersion, relaxed 32 placings, and has a work of separation of 2.86 J/m² for this one", "Mg ends, before relaxing and in one cell of its face, in Mg, Mg at 0.4 Å, Mg at 2.4 Å, Mg at 2.8 Å", "RuAl ends, before relaxing and in one cell of its face, in RuAl, RuAl at 2.1 Å"], "other_endings": [], "bonding": "shortest distance across 2.58 Å (Ru–Mg, the film's atom first); contacts within 1.17 times their covalent radii and 0.7 Å of both atoms' shortest: Ru–Mg 20.7 per nm² at 2.58–3.30 Å, Al–Mg 12.6 per nm² at 2.73–2.96 Å", "structure": {"cell_A": [[-7.854, 5.901, 0.0], [-3.142, -11.802, 0.0], [0.0, 0.0, 35.84]], "symbols": "Mg Mg Mg Mg Mg Mg Mg Mg Mg Mg Mg Mg Mg Mg Mg Mg Mg Mg Mg Mg Mg Mg Mg Mg Mg Mg Mg Mg Mg Mg Mg Mg Mg Mg Mg Mg Mg Mg Mg Mg Mg Mg Mg Mg Mg Mg Mg Mg Mg Mg Mg Mg Mg Mg Mg Mg Mg Mg Mg Mg Ru Al Ru Al Ru Al Ru Al Ru Al Ru Al Ru Al Ru Al Ru Al Ru Al Ru Al Ru Al Ru Al Ru Al Ru Al Ru Al Ru Al Ru Al Ru Al Ru Al Ru Al Ru Al Ru Al Ru Al Ru Al Ru Al Ru Al Ru Al Ru Al Ru Al Ru Al Ru Al Ru Al Ru Al Ru Al Ru Al Ru Al Ru Al Ru Al Ru Al Ru Al Ru Al Ru Al Ru Al Ru Al Ru Al Ru Al Ru Al Ru Al Ru Al Ru Al Ru Al Ru Al Ru Al", "substrate_atoms": 60, "positions_from_the_learned_potential_A": [[-7.85, -4.4, 6.53], [-7.85, -1.21, 6.88], [-6.28, -3.07, 8.92], [-7.85, -5.81, 9.34], [-7.85, -1.77, 11.35], [-6.28, -4.51, 11.75], [-6.28, -0.45, 13.81], [-7.91, -3.13, 14.04], [-6.08, -4.58, 16.4], [-6.91, -1.76, 16.51], [-4.71, -4.4, 6.53], [-4.71, -1.21, 6.88], [-3.14, -3.07, 8.92], [-4.71, -5.81, 9.34], [-4.71, -1.77, 11.35], [-3.14, -4.51, 11.75], [-3.13, -0.37, 13.88], [-4.76, -3.24, 14.03], [-3.14, -4.77, 16.43], [-3.95, -1.89, 16.51], [-6.28, 1.5, 6.53], [-6.28, 4.69, 6.88], [-4.71, 2.83, 8.92], [-6.28, 0.09, 9.34], [-6.28, 4.14, 11.35], [-4.71, 1.39, 11.75], [-7.85, -6.28, 13.78], [-6.28, 2.67, 14.01], [-5.03, 0.99, 16.38], [-7.2, -7.25, 16.53], [-1.57, -4.4, 6.53], [-1.57, -1.21, 6.88], [-7.85, 2.83, 8.92], [-1.57, -5.81, 9.34], [-1.57, -1.77, 11.35], [-7.85, 1.39, 11.75], [-7.77, 5.42, 13.81], [-1.59, -3.03, 14.29], [-8.06, 0.94, 16.36], [-7.11, 3.65, 16.57], [-3.14, 1.5, 6.53], [-6.28, -7.12, 6.88], [-4.71, -8.97, 8.92], [-3.14, 0.09, 9.34], [-6.28, -7.67, 11.35], [-4.71, -10.41, 11.75], [-4.71, -6.45, 14.1], [-6.37, -9.1, 14.06], [-1.22, -0.11, 16.53], [-4.96, -9.06, 16.64], [-3.14, -10.3, 6.53], [-3.14, -7.12, 6.88], [-9.42, -3.07, 8.92], [-3.14, -11.72, 9.34], [-3.14, -7.67, 11.35], [-9.43, -4.51, 11.75], [-9.43, -0.34, 13.81], [-3.18, -9.22, 14.14], [-9.08, -4.64, 16.41], [-2.07, -7.55, 16.5], [-2.84, -9.6, 29.31], [-8.16, -4.03, 29.27], [-8.86, -2.72, 27.19], [-9.99, -5.01, 27.22], [-2.83, -9.6, 25.1], [-8.16, -4.03, 25.09], [-8.85, -2.71, 22.98], [-9.99, -5.01, 23.02], [-2.82, -9.59, 20.93], [-8.15, -4.04, 20.84], [-8.82, -2.77, 18.64], [-10.01, -5.01, 18.93], [-9.3, -6.32, 29.31], [-6.77, -6.65, 29.27], [-7.46, -5.34, 27.19], [-8.6, -7.63, 27.22], [-9.29, -6.32, 25.1], [-6.76, -6.65, 25.09], [-7.46, -5.34, 22.98], [-8.59, -7.64, 23.02], [-9.3, -6.33, 20.93], [-6.77, -6.64, 20.87], [-7.46, -5.38, 18.62], [-8.62, -7.64, 18.91], [-1.96, -2.39, 29.31], [-7.29, 3.18, 29.27], [-7.99, 4.5, 27.19], [-1.26, -3.7, 27.22], [-1.96, -2.39, 25.1], [-7.29, 3.19, 25.09], [-7.99, 4.49, 22.99], [-1.27, -3.7, 22.99], [-1.97, -2.4, 20.89], [-7.29, 3.17, 20.85], [-8.02, 4.56, 18.77], [-1.27, -3.65, 18.78], [-4.23, -6.98, 29.31], [-9.56, -1.41, 29.27], [-2.4, -6.0, 27.19], [-3.53, -8.29, 27.22], [-4.23, -6.98, 25.1], [-9.56, -1.4, 25.09], [-2.39, -5.99, 22.97], [-3.53, -8.28, 23.01], [-4.22, -6.97, 20.9], [-9.54, -1.41, 20.83], [-2.36, -5.99, 18.66], [-3.49, -8.28, 18.9], [-4.76, 2.86, 29.31], [-5.37, -9.27, 29.27], [-6.07, -7.96, 27.19], [-4.06, 1.55, 27.22], [-4.75, 2.86, 25.1], [-5.37, -9.27, 25.09], [-6.07, -7.95, 22.99], [-4.06, 1.54, 23.01], [-4.76, 2.85, 20.92], [-5.36, -9.27, 20.91], [-6.06, -7.98, 18.79], [-4.04, 1.56, 18.89], [-8.42, 0.89, 29.31], [-5.89, 0.56, 29.27], [-6.59, 1.87, 27.19], [-7.72, -0.42, 27.22], [-8.42, 0.89, 25.1], [-5.89, 0.56, 25.09], [-6.59, 1.87, 22.98], [-7.72, -0.42, 22.99], [-8.42, 0.9, 20.87], [-5.9, 0.57, 20.82], [-6.59, 1.89, 18.6], [-7.72, -0.43, 18.87], [-3.36, 0.23, 29.31], [-0.83, -0.09, 29.27], [-4.67, -10.59, 27.19], [-2.66, -1.08, 27.22], [-3.36, 0.24, 25.1], [-0.83, -0.09, 25.09], [-4.67, -10.58, 23.0], [-2.66, -1.08, 23.0], [-3.38, 0.23, 20.91], [-0.84, -0.09, 20.92], [-4.66, -10.57, 18.79], [-2.69, -1.06, 18.89], [-7.03, -1.73, 29.31], [-4.5, -2.06, 29.27], [-5.19, -0.75, 27.19], [-6.33, -3.04, 27.22], [-7.02, -1.73, 25.1], [-4.49, -2.06, 25.09], [-5.2, -0.75, 22.97], [-6.32, -3.05, 22.99], [-7.02, -1.74, 20.89], [-4.5, -2.06, 20.83], [-5.2, -0.73, 18.6], [-6.31, -3.07, 18.89], [-5.63, -4.36, 29.31], [-3.1, -4.68, 29.27], [-3.8, -3.37, 27.19], [-4.93, -5.67, 27.22], [-5.63, -4.35, 25.1], [-3.1, -4.68, 25.09], [-3.8, -3.37, 22.97], [-4.93, -5.66, 23.0], [-5.62, -4.37, 20.89], [-3.09, -4.69, 20.83], [-3.81, -3.4, 18.68], [-4.91, -5.71, 18.81]], "relaxed_positions_A": [[-7.85, -4.4, 6.53], [-7.85, -1.21, 6.88], [-6.28, -3.07, 8.92], [-7.85, -5.81, 9.34], [-7.85, -1.77, 11.35], [-6.28, -4.51, 11.75], [-6.28, -0.45, 13.83], [-7.91, -3.11, 14.08], [-6.08, -4.56, 16.45], [-6.9, -1.75, 16.58], [-4.71, -4.4, 6.53], [-4.71, -1.21, 6.88], [-3.14, -3.07, 8.92], [-4.71, -5.81, 9.34], [-4.71, -1.77, 11.35], [-3.14, -4.51, 11.75], [-3.14, -0.36, 13.9], [-4.75, -3.25, 14.06], [-3.15, -4.76, 16.46], [-3.94, -1.87, 16.54], [-6.28, 1.5, 6.53], [-6.28, 4.69, 6.88], [-4.71, 2.83, 8.92], [-6.28, 0.09, 9.34], [-6.28, 4.14, 11.35], [-4.71, 1.39, 11.75], [-7.86, -6.26, 13.8], [-6.29, 2.66, 14.03], [-5.02, 1.02, 16.44], [-7.21, -7.25, 16.56], [-1.57, -4.4, 6.53], [-1.57, -1.21, 6.88], [-7.85, 2.83, 8.92], [-1.57, -5.81, 9.34], [-1.57, -1.77, 11.35], [-7.85, 1.39, 11.75], [-7.78, 5.43, 13.82], [-1.59, -3.04, 14.29], [-8.07, 0.93, 16.42], [-7.08, 3.65, 16.6], [-3.14, 1.5, 6.53], [-6.28, -7.12, 6.88], [-4.71, -8.97, 8.92], [-3.14, 0.09, 9.34], [-6.28, -7.67, 11.35], [-4.71, -10.41, 11.75], [-4.72, -6.44, 14.11], [-6.38, -9.08, 14.09], [-1.24, -0.12, 16.57], [-4.95, -9.06, 16.67], [-3.14, -10.3, 6.53], [-3.14, -7.12, 6.88], [-9.42, -3.07, 8.92], [-3.14, -11.72, 9.34], [-3.14, -7.67, 11.35], [-9.43, -4.51, 11.75], [-9.43, -0.33, 13.83], [-3.18, -9.21, 14.15], [-9.12, -4.66, 16.46], [-2.07, -7.55, 16.53], [-2.84, -9.6, 29.39], [-8.16, -4.03, 29.35], [-8.86, -2.72, 27.27], [-9.99, -5.01, 27.3], [-2.83, -9.6, 25.19], [-8.16, -4.03, 25.17], [-8.85, -2.71, 23.04], [-9.99, -5.01, 23.09], [-2.82, -9.59, 21.0], [-8.14, -4.04, 20.91], [-8.81, -2.78, 18.69], [-10.01, -5.01, 19.02], [-9.29, -6.33, 29.39], [-6.76, -6.65, 29.35], [-7.46, -5.34, 27.27], [-8.59, -7.64, 27.3], [-9.29, -6.32, 25.19], [-6.76, -6.65, 25.17], [-7.46, -5.34, 23.06], [-8.59, -7.64, 23.09], [-9.29, -6.33, 21.01], [-6.77, -6.64, 20.93], [-7.47, -5.38, 18.69], [-8.62, -7.65, 18.98], [-1.96, -2.39, 29.39], [-7.29, 3.18, 29.35], [-7.98, 4.49, 27.27], [-1.26, -3.7, 27.3], [-1.96, -2.39, 25.19], [-7.28, 3.18, 25.17], [-7.98, 4.48, 23.06], [-1.26, -3.71, 23.06], [-1.96, -2.4, 20.96], [-7.29, 3.17, 20.9], [-8.02, 4.57, 18.83], [-1.27, -3.65, 18.85], [-4.23, -6.98, 29.39], [-9.56, -1.41, 29.35], [-2.4, -6.0, 27.27], [-3.53, -8.29, 27.3], [-4.23, -6.98, 25.19], [-9.55, -1.41, 25.17], [-2.39, -5.99, 23.04], [-3.53, -8.28, 23.08], [-4.22, -6.97, 20.97], [-9.54, -1.41, 20.88], [-2.36, -5.99, 18.71], [-3.49, -8.28, 18.96], [-4.76, 2.85, 29.39], [-5.37, -9.28, 29.35], [-6.06, -7.97, 27.27], [-4.06, 1.54, 27.3], [-4.75, 2.86, 25.19], [-5.36, -9.28, 25.17], [-6.07, -7.96, 23.06], [-4.06, 1.54, 23.08], [-4.76, 2.85, 21.0], [-5.36, -9.27, 20.97], [-6.06, -7.98, 18.85], [-4.04, 1.55, 18.97], [-8.42, 0.89, 29.39], [-5.89, 0.56, 29.35], [-6.59, 1.87, 27.27], [-7.72, -0.42, 27.3], [-8.42, 0.89, 25.19], [-5.89, 0.56, 25.17], [-6.59, 1.87, 23.04], [-7.72, -0.41, 23.06], [-8.42, 0.9, 20.94], [-5.9, 0.56, 20.88], [-6.59, 1.88, 18.67], [-7.73, -0.43, 18.95], [-3.36, 0.23, 29.39], [-0.83, -0.1, 29.35], [-4.67, -10.59, 27.27], [-2.66, -1.08, 27.3], [-3.36, 0.23, 25.19], [-0.83, -0.1, 25.17], [-4.67, -10.59, 23.07], [-2.66, -1.09, 23.07], [-3.37, 0.23, 20.99], [-0.84, -0.09, 20.98], [-4.66, -10.57, 18.86], [-2.69, -1.07, 18.96], [-7.02, -1.74, 29.39], [-4.5, -2.06, 29.35], [-5.19, -0.75, 27.27], [-6.33, -3.05, 27.3], [-7.02, -1.73, 25.19], [-4.49, -2.06, 25.17], [-5.19, -0.75, 23.04], [-6.32, -3.05, 23.06], [-7.02, -1.74, 20.97], [-4.5, -2.06, 20.89], [-5.21, -0.73, 18.68], [-6.3, -3.07, 18.97], [-5.63, -4.36, 29.39], [-3.1, -4.69, 29.35], [-3.79, -3.38, 27.27], [-4.93, -5.67, 27.3], [-5.63, -4.36, 25.19], [-3.1, -4.69, 25.17], [-3.79, -3.38, 23.04], [-4.93, -5.67, 23.07], [-5.62, -4.38, 20.96], [-3.09, -4.69, 20.88], [-3.81, -3.4, 18.73], [-4.92, -5.71, 18.88]], "largest_force_eV_per_A": 0.014}, "run_times": ["structure search with the learned potential PET-MAD and D3 (168 atoms): 224 s on 16 vCPUs (AMD EPYC).", "r²SCAN+rVV10 relaxation of a slab in our DFT code, 3 runs (60 to 168 atoms): 23 to 549 s each on 16 vCPUs (AMD EPYC, Intel Xeon).", "r²SCAN+rVV10 single point of a slab in our DFT code, 3 runs (60 to 168 atoms): 23 to 691 s each on 16 vCPUs (AMD EPYC, Intel Xeon)."]}